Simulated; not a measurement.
{"formula": "Sr2NF", "space_group": "Fd-3m", "property": "lattice thermal conductivity", "of": {"temperature_K": 600}, "method": {"name": "the phonons' Boltzmann equation with three-phonon, four-phonon and isotope scattering, and wave-like tunnelling between branches, on forces from r²SCAN", "program": "The DFT code, phono3py 4.13 and FourPhonon 1.3, with our own scripts for the force constants", "known_error": "In our tests near 300 K, some in PBEsol, crystals that were too anharmonic for this method or had imaginary modes came out at 0.3 to 4 times the measured value."}, "notes": ["The crystal is taken as perfectly ordered, and any mixing of its elements on one kind of site, as in a solid solution, would usually lower the conductivity, and greatly if their masses differ widely.", "Wavevectors q are in the reciprocal axes of the conventional cell.", "The remaining notes are on the crystal's structure and ground state.", "The gap in r²SCAN is typically 20 to 30% too narrow, by our tests."], "caution": "Some of these results are doubtful; see the notes after them.", "structure": {"origin_choice": 2, "cell": {"a": 10.644}, "sites": [["Sr", "32e", 0.2411, 0.2411, 0.2411], ["N", "16c", 0, 0, 0], ["F", "16d", 0.5, 0.5, 0.5]], "relaxed_in": "r²SCAN", "starting_structure": "a calculated one from the Open Quantum Materials Database"}, "values": {"conductivity_W_per_m_K": null}, "ground_state": {"method": "r²SCAN", "program": "dft", "energy_above_hull_meV_per_atom": 0, "magnetic_order": "none"}, "notes_on_the_results": {"notes": ["The conductivity isn't settled, since at 600 K the calculated widths of its phonons are on average 17.5% of their frequencies, counting none as over 100%, and we trust this perturbation theory only up to 8%. Without four-phonon scattering, whose calculated rates are unsure once they are so high, the mean width would be 8.3%. The fitted force constants give no imaginary phonon.", "The solution itself came to 1.21 W/(m K), as a mean over directions. That and the figures below may be far off, and count as no values. In our tests, crystals that were too anharmonic mostly came out at 0.4 to 0.9 times their measured conductivities, but CuI at 4 times. The force constants were fitted to the forces in 40 randomly displaced supercells, with Born charges found by perturbation theory with r²SCAN.", "The heat capacity is 2.15 MJ/(m³ K). In displacements as large as classical thermal motion's, the cubic forces are 23% of the harmonic ones. The strongest bonds set that figure, which says little of a loosely held atom. Over all the modes, most of which carry little heat, the phonons' widths are on average 17.5% of their frequencies, and would be 8.3% without four-phonon scattering. Four-phonon collisions make 19% of the scattering of those that carry the heat.", "Half of the heat is carried by phonons below 41 cm⁻¹, and nine tenths below 195, in a spectrum that reaches 479 and whose widest gap runs from 219 to 266. Half is carried by free paths of over 11 nm, in modes that hold 0.37% of the heat capacity. Half is carried by phonons that are faster than 2.8 km/s, and half by those that live longer than 3.7 ps. These medians follow whichever modes still carry the heat, so more scattering can raise them.", "By frequency, in steps of 50 cm⁻¹ from zero, the shares of the heat are 57, 22, 8, 4, 1, 1 and 3%, with 5% above 350. By branch, counted from the lowest at each wavevector, the first 6 carry 20, 38, 20, 1, 0 and 3%, and the other 42 together 19%.", "These are the 8 modes with the largest shares of the heat on this mesh of 343 wavevectors, each with its number of equivalent wavevectors, its frequency, speed and lifetime, and their joint share: branch 2 at q = (2/7, 0, 0), ×6, 26 cm⁻¹, 2.8 km/s, 26 ps, 11.0%; branch 1 at q = (2/7, 0, 0), ×6, 26 cm⁻¹, 2.8 km/s, 26 ps, 11.0%; branch 3 at q = (1/7, 1/7, 1/7), ×8, 39 cm⁻¹, 4.9 km/s, 5.9 ps, 10.6%; branch 2 at q = (2/7, 2/7, 0), ×12, 37 cm⁻¹, 2.9 km/s, 14 ps, 10.3%; branch 2 at q = (4/7, 2/7, 0), ×24, 57 cm⁻¹, 2.6 km/s, 3.7 ps, 3.5%; branch 3 at q = (2/7, 2/7, 2/7), ×8, 75 cm⁻¹, 4.4 km/s, 2.7 ps, 2.7%; branch 1 at q = (3/7, 1/7, 1/7), ×24, 41 cm⁻¹, 2.4 km/s, 2.8 ps, 2.6%; branch 3 at q = (3/7, 1/7, 1/7), ×24, 68 cm⁻¹, 3.9 km/s, 1.1 ps, 2.5%. The modes nearest Γ also stand for the longer waves that the mesh misses, so their shares, and those of the lowest frequencies, depend on the mesh. The four-phonon rates are sampled at random, so the lifetime and share of a mode that is scattered mostly that way can be far off.", "It would be 22% higher without four-phonon scattering, the same with one isotope of each element, and the same by relaxation times. Tunnelling between modes gives 36% of it, or 0.44 W/(m K), which is left out of the shares of the heat above. Our own correction for the longest sound waves, which phono3py's mesh samples poorly, gives 12% of the conductivity. In grains of 100 nm, whose walls scatter every phonon, it is 1.05 W/(m K), or 87% as much. Of the heat in those grains, tunnelling aside, half is carried below 57 cm⁻¹ and nine tenths below 296, and the lowest three branches carry 72%. Tunnelling isn't calculated again for the mean values without four-phonon scattering, with one isotope of each element and in grains, but is held at 0.44 W/(m K).", "By the fitted force constants, the lowest optical mode at Γ is 98 cm⁻¹, with 100% of its kinetic energy on Sr; and the lowest mode of the waves that double the cell, at L, is 56 cm⁻¹, moving the atoms mostly across the wavevector, with 94% of its kinetic energy on Sr.", "At 600 K its phonons are strongly damped. Heat then also shifts their frequencies, which is left out, and can change the value by a third or more.", "A separate calculation of its harmonic spectrum, by frozen waves, found no imaginary mode at its own wavevectors."]}, "run_times": {"this_property": ["Drawing of randomly displaced supercells: 1 s on 4 vCPUs (AMD EPYC).", "r²SCAN single point, 44 runs: from 8 s (48 atoms, 9 k-points) to 37 s (80 atoms, 12 k-points) on 16 vCPUs (AMD EPYC), summing to 15 min.", "r²SCAN DFPT permittivity and Born charges with their ground state (16 atoms, 4×4×4 k-mesh, further k-points of its own for the field's response): 20 s on 16 vCPUs (AMD EPYC).", "phono3py and FourPhonon, phonon Boltzmann transport with three-phonon scattering and randomly sampled four-phonon processes, after a fit of force constants to given forces (16 atoms, 343 three-phonon q-points): 55 s on 16 vCPUs (AMD EPYC).", "Together these used 4.4 vCPU-hours."]}}